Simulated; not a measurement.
{"formula": "Bi2Te2Se", "space_group": "R-3m", "property": "Seebeck coefficient against doping and temperature", "of": {"carriers": "electrons"}, "method": {"name": "Boltzmann equation at a constant relaxation time, on r²SCAN's bands with spin–orbit coupling and without rVV10", "program": "The DFT code and BoltzTraP2 26.3.1", "known_error": "In our tests on 18 doped crystals with gaps under 1 eV in r²SCAN, it missed 76 measured coefficients by 24 μV/K in the median, and nine in ten by under 100. Our checks add no k-points between the lines that a note describes, so a value can occasionally be off by several times what they show, above all where many bands cross near an edge, as in a supercell."}, "notes": ["The undoped values hang on the gap, and the coefficient above all on the assumption that electrons and holes have the same relaxation time.", "Each mass is that of one parabolic band with as many electrons and the same conductivity or Seebeck coefficient. Those are of the electrons alone, and count the undoped crystal's own among them.", "While one sign of carrier conducts, the coefficient depends on how the relaxation time changes with energy, and not on its length. The second set of values has scattering in proportion to the density of states, which in doped crystals missed measurements by more, nearly always falling short, and sometimes had the wrong sign.", "Doping only moves the Fermi level in the static crystal's bands, which is crude at 10²¹ per cm³. Phonon drag and polarons are left out, and whether the crystal can be so doped or so heated isn't calculated.", "The remaining notes are on the crystal's structure and ground state.", "The ground state's two gaps alone don't show whether spin–orbit coupling has inverted the bands.", "Without spin–orbit coupling, the gap in r²SCAN+rVV10 of a compound of Pb, Bi or Po can be far wider than the real one, as it is in PbTe and Bi₂Te₃.", "With spin–orbit coupling a gap in r²SCAN+rVV10 is usually too narrow, unless the bands are inverted, so it needn't be nearer the real one than the gap without."], "caution": "Some of these results are doubtful; see the notes after them.", "values": {"net_doping_per_cm3": [1e+18, 1e+19, 1e+20, 1e+21], "seebeck_coefficient_microvolt_per_K": {"300 K": [-319, -165, -53, null], "600 K": [-41, -167, -97, null], "900 K": [-16, -60, -129, null]}, "seebeck_coefficient_with_scattering_by_density_of_states_microvolt_per_K": {"300 K": [-295, -114, -33, null], "600 K": [-198, -168, -57, null], "900 K": [-147, -144, -79, null]}, "seebeck_coefficient_by_axis_microvolt_per_K": {"a": {"300 K": [-322, -166, -53, null], "600 K": [-71, -178, -96, null], "900 K": [-44, -82, -127, null]}, "c": {"300 K": [-230, -156, -54, null], "600 K": [290, 63, -142, null], "900 K": [251, 202, -188, null]}}, "conductivity_over_relaxation_time_1e18_per_ohm_m_s": {"300 K": [0.16, 1.5, 10, null], "600 K": [1.1, 1.6, 9.9, null], "900 K": [3.4, 3.7, 9.5, null]}, "conductivity_over_relaxation_time_by_axis_1e18_per_ohm_m_s": {"a": {"300 K": [0.23, 2.1, 15, null], "600 K": [1.5, 2.3, 14, null], "900 K": [4.7, 5.1, 14, null]}, "c": {"300 K": [0.018, 0.15, 0.7, null], "600 K": [0.26, 0.22, 0.88, null], "900 K": [0.96, 0.86, 1.2, null]}}, "undoped_seebeck_coefficient_microvolt_per_K": {"300 K": -26, "600 K": -15, "900 K": -11}, "undoped_seebeck_coefficient_with_scattering_by_density_of_states_microvolt_per_K": {"300 K": -370, "600 K": -198, "900 K": -147}, "undoped_seebeck_coefficient_by_axis_microvolt_per_K": {"a": {"300 K": -65, "600 K": -47, "900 K": -39}, "c": {"300 K": 398, "600 K": 309, "900 K": 256}}, "undoped_conductivity_over_relaxation_time_1e18_per_ohm_m_s": {"300 K": 0.051, "600 K": 1.1, "900 K": 3.4}, "undoped_conductivity_over_relaxation_time_by_axis_1e18_per_ohm_m_s": {"a": {"300 K": 0.07, "600 K": 1.4, "900 K": 4.7}, "c": {"300 K": 0.013, "600 K": 0.28, "900 K": 0.98}}, "undoped_carriers_of_each_sign_per_cm3": {"300 K": 2e+17, "600 K": 5.2e+18, "900 K": 2.1e+19}, "fermi_level_above_the_conduction_band_bottom_eV": {"300 K": [-0.04, 0.03, 0.18, null], "600 K": [-0.05, 0.0, 0.17, null], "900 K": [-0.02, 0.0, 0.15, null]}, "conductivity_mass_in_electron_masses": {"300 K": [0.19, 0.19, 0.27, null], "600 K": [0.22, 0.23, 0.28, null], "900 K": [0.27, 0.27, 0.31, null]}, "seebeck_mass_in_electron_masses": {"300 K": [0.32, 0.33, 0.39, null], "600 K": [0.35, 0.35, 0.38, null], "900 K": [0.38, 0.38, 0.4, null]}, "highest_power_factor_over_relaxation_time_1e10_W_per_m_K2_s": {"300 K": 5.0, "600 K": 15, "900 K": 31}, "doping_at_that_power_factor_per_cm3": {"300 K": 6e+20, "600 K": 7e+20, "900 K": 7e+20}, "seebeck_coefficient_at_that_power_factor_microvolt_per_K": {"300 K": -36, "600 K": -61, "900 K": -84}, "with_a_coefficient_of_at_least_100_microvolt_per_K": {"highest_power_factor_over_relaxation_time_1e10_W_per_m_K2_s": {"300 K": 4.1, "600 K": 10, "900 K": 18}, "doping_at_that_power_factor_per_cm3": {"300 K": 2e+19, "600 K": 6e+19, "900 K": 2e+20}, "seebeck_coefficient_at_that_power_factor_microvolt_per_K": {"300 K": -133, "600 K": -129, "900 K": -100}}, "gap_of_these_bands_eV": 0.23}, "structure": {"cell": {"a": 4.302, "c": 30.935}, "sites": [["Bi", "6c", 0, 0, 0.3931], ["Te", "6c", 0, 0, 0.2168], ["Se", "3a", 0, 0, 0]], "relaxed_in": "r²SCAN+rVV10", "starting_structure": "a calculated one from the Materials Project"}, "ground_state": {"method": "r²SCAN+rVV10", "program": "dft", "energy_above_hull_meV_per_atom": 0, "magnetic_order": "none"}, "notes_on_the_results": {"notes": ["The undoped crystal's own electrons and holes change the coefficient by 10 μV/K or more up to 10¹⁸ per cm³ at 300 K, up to 10¹⁹ at 600 K and up to 10²⁰ at 900 K, and the second set's often at heavier doping and lower temperature too. Those values hang on the gap, and on giving electrons and holes the same relaxation time. r²SCAN usually makes a gap too narrow. HSE06 gives these bands a gap of 0.27 eV.", "The bands have a gap of 0.23 eV, against a gap of 0.57 eV without spin–orbit coupling.", "Within 0.3 eV of their bottom, the conduction bands have minima at Γ (one valley).", "The sums count the calculated bands' states within 1.2 eV of the band edges, with BoltzTraP2's limit on the Fermi function's argument (fd._FD_XMAX) set to 60. For the second set, our script finds the mean squared velocity at each energy in bins of 0.005 meV, on up to eight randomly shifted k-meshes.", "BoltzTraP2 interpolated the bands from 2,384 k-points that symmetry leaves distinct, and misses further points near the edges by about 1 meV. The crystal's lattice planes lie up to 10.3 Å apart, so each k-point near a band edge was put on a line of 16 across the zone, at right angles to those planes. As a check, the sums were repeated with lines of half as many, and with a Fourier series that is smoother from one line to the next, and on a coarser mesh of the interpolated bands, each time with other random shifts. That changes the given tables of Seebeck coefficients and conductivities by 3% or less, with a coefficient's size taken as at least 86 μV/K and at most 500.", "A null Seebeck coefficient at one doping is where the Fermi level would lie over 0.5 eV beyond the gap, which wasn't calculated.", "The values without an axis are for grains of all orientations side by side. It can conduct under 5% as well along c as it does at best, so the coefficient there is of little use, and a few carriers of the other sign can set it.", "The highest power factor is sought among the dopings of 10¹⁷ to 10²¹ per cm³ that give the coefficient the carriers' own sign, and leave the Fermi level within 0.5 eV of the gap. At 300, 600 and 900 K it is still rising at one of those limits. At 300, 600 and 900 K its coefficient is under 100 μV/K in size, so the carriers' own conduction of heat would leave a poor thermoelectric."]}, "run_times": {"this_property": ["r²SCAN single point, 2 runs (5 atoms): 3 s (64 k-points) and 6 s (338 k-points) on 4 vCPUs (AMD EPYC).", "r²SCAN single point with band energies, 2 runs (5 atoms, 147 k-points): 4 s (bands at 3 k-points) and 14 s (bands at 88 k-points) on 4 vCPUs.", "r²SCAN+SOC single point with band energies, 4 runs (5 atoms, 121 k-points): from 18 s (bands at 42 k-points) to 93 s (bands at 261 k-points) on 16 vCPUs, summing to 3.1 min.", "r²SCAN+SOC single point with band energies, 8 runs (5 atoms, 121 k-points): from 8.4 min (bands at 236 k-points) to 14 min (bands at 235 k-points) on 4 vCPUs (Intel Xeon), summing to 77 min.", "BoltzTraP2, band interpolation and Boltzmann transport, 2 runs (5 atoms, 6 bands, 2,384 irreducible k-points): 2.1 to 2.9 min each on 16 vCPUs (AMD EPYC).", "BoltzTraP2, band interpolation and Boltzmann transport, 2 runs (5 atoms, 6 bands): 74 s (2,384 irreducible k-points) and 1.7 min (1,340 irreducible k-points) on 4 vCPUs (AMD EPYC).", "BoltzTraP2, band interpolation and search for valleys (5 atoms, 6 bands, 505 irreducible k-points): 28 s on 4 vCPUs (AMD EPYC).", "Together these used 7.6 vCPU-hours."]}}